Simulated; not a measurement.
{"formula": "CoV(PO4)2", "space_group": "P2_1/m", "property": "band gap", "method": {"name": "HSE06, without phonons or spin–orbit coupling", "program": "dft", "known_error": "In our tests on 44 magnetic insulators of 3d metals, HSE06 missed the measured gap, mostly an edge of absorption, by 0.7 eV on average, and was usually too wide."}, "notes": ["HSE06 can hold up moments and open a false gap in a compound that is really a metal, as many with one d electron or a mixed valence are.", "Coordinates of k are in the reciprocal axes of the conventional cell.", "The remaining notes are on the crystal's structure and ground state.", "r²SCAN+U can choose the wrong magnetic order, or give one to a crystal that really has none."], "caution": "The crystal's structure or ground state is in some doubt; see the notes after the results.", "structure": {"cell": {"a": 4.81, "b": 5.842, "c": 9.783, "beta": 91.32}, "sites": [["Co", "2e", 0.0512, 0.25, 0.2701], ["V", "2e", 0.4714, 0.25, 0.7747], ["P", "2e", 0.5853, 0.25, 0.0935], ["P", "2e", 0.8843, 0.25, 0.5987], ["O", "2e", 0.1952, 0.25, 0.6406], ["O", "2e", 0.2766, 0.25, 0.1035], ["O", "2e", 0.6555, 0.25, 0.9361], ["O", "2e", 0.8503, 0.25, 0.4474], ["O", "4f", 0.2712, 0.5496, 0.3279], ["O", "4f", 0.2679, 0.5407, 0.8395]], "relaxed_in": "r²SCAN+U (U = 2.3 eV on Co and 1 eV on V)", "starting_structure": "a calculated one from the Materials Project"}, "values": {"band_gap_eV": 2.14, "gap_type": "indirect", "valence_top_at": "zone-boundary point k = (0, 0.5, 0.5)", "conduction_bottom_at": "zone-boundary point k = (0.5, 0.5, −0.5)", "least_direct_gap_eV": 2.36, "least_direct_gap_at": "zone-boundary point k = (0, 0.5, 0.5)", "sizes_of_the_largest_moments_within_atomic_spheres_μB": {"Co": 2.6, "V": 0.78}}, "ground_state": {"method": "r²SCAN+U", "program": "dft", "energy_above_hull_meV_per_atom": 48, "band_gap_eV": 1.04, "magnetic_order": "antiferromagnetic", "kind_of_order_is_decided_in_this_method": false}, "notes_on_the_results": {"notes": ["The remaining notes are on the crystal's structure and ground state.", "The magnetic order is undecided, since the lowest states are too close to rank with confidence.", "The gap depends on the order: in r²SCAN+U and on the same k-points, another state, with a net moment of 2.0 μB per formula unit, has a gap that is 0.11 eV narrower."]}, "run_times": {"this_property": ["HSE06 single point with band energies (24 atoms, 30 k-points, bands at 7 k-points, spin-polarised): 88 s on 16 vCPUs (AMD EPYC)."]}}